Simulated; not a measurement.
{"formula": "ScRe2", "space_group": "P6_3/mmc", "property": "surface energy and work function", "of": {"face": "(0 0 0 1)", "termination": "half a plane of Re, with Sc at 0.53 Å beneath it as cut"}, "method": {"name": "r²SCAN on a slab", "program": "dft", "known_error": "In our r²SCAN tests, work functions were 0.2 eV too low on average and up to 0.7 (37 faces of 16 crystals), and five elements' mean surface energies within 21% of measurement; compounds' are untested."}, "notes": ["The surface stress is rough: in our test on one face of a metal, it went from 0.8 to 1.9 N/m with the mesh and the thickness.", "The cut leaves half of one plane on each side, and a face that ends in a whole plane can have very different values.", "The cut breaks 37.5 Sc–Re (3.05 to 3.09 Å), 12.5 Re–Re (2.65 Å) and 12.5 Sc–Sc (3.22 Å) bonds per nm², for the two new faces together.", "The slab is bare and stoichiometric. A learned potential (PET-OMat) chose its cut and starting positions, from which r²SCAN relaxed it. A reconstruction may have been missed, and no other thickness was tried.", "The values leave out spin–orbit coupling."], "values": {"surface_energy_J_per_m2": 2.71, "work_function_eV": 2.93, "tensile_surface_stress_averaged_over_directions_N_per_m": 2.5, "outer_atoms_move_out_from_slab_middle_A": {"Re": -0.28}}, "structure": {"cell": {"a": 5.267, "c": 8.557}, "sites": [["Sc", "4f", "1/3", "2/3", 0.0622], ["Re", "2a", 0, 0, 0], ["Re", "6h", 0.8283, 0.6566, 0.25]], "relaxed_in": "r²SCAN", "starting_structure": "a measured one from the Crystallography Open Database", "slab": {"atoms": 48, "thickness_A": 17.1, "surface_cell": {"a": 5.27, "b": 9.12, "gamma": 90.0}}}, "ground_state": {"method": "r²SCAN", "program": "dft", "energy_above_hull_meV_per_atom": 0, "magnetic_order": "none"}, "notes_on_the_results": {"notes": ["Another cut of this face gives 2.77 J/m², as the mean of its two sides."]}, "run_times": {"this_property": ["The learned potential PET-OMat, first guess at the structure, which DFT may not use (12 atoms): 8 s on 4 vCPUs (AMD EPYC).", "The learned potential PET-OMat, screening and relaxations of candidate slabs, 3 runs (at most 112 atoms): from 59 s (1 face) to 2.9 min (12 faces) on 16 vCPUs, summing to 5.0 min.", "r²SCAN relaxation in a fixed cell, 5 runs (cell with vacuum): from 19 s (24 atoms, 49 k-points, 6 steps) to 3.5 min (72 atoms, 16 k-points, 7 steps) on 16 vCPUs, summing to 7.7 min.", "r²SCAN single point, 9 runs: from 15 s (24 atoms, 121 k-points, cell with vacuum) to 2.0 min (72 atoms, 36 k-points, cell with vacuum) on 16 vCPUs, summing to 9.6 min.", "r²SCAN single point (12 atoms, 968 k-points): 27 s on 4 vCPUs (Intel Xeon).", "Together these used 6.0 vCPU-hours.", "These runs were for 5 cuts of its faces together."]}}